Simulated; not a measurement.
{"subject": "Diffusion of one Na adatom on monolayer WSe₂", "series": ["Adatoms on monolayer WSe₂, in which the adatom changes", "Na adatoms on free-standing monolayers, in which the monolayer changes"], "substrate": "The cell has W₁₆Se₃₂ and one adatom, in 13.20 × 13.20 Å at 60°, and is 18.8 Å high. The sheet is free-standing, with no atom held, and its unstrained r²SCAN+rVV10 lattice constant is 3.299 Å. The clean slab was relaxed in each semilocal method, also from one random shake, which found nothing lower by over 0.02 eV.", "method": {"r²SCAN+rVV10": "Plane-wave PAW in the DFT code, with a cutoff of 450 eV (the middle of a smooth one), 2 × 2 k-points centred on Γ, Gaussian smearing of 0.01 eV extrapolated to zero, and a dipole correction. Spin is collinear, with a free moment. Each site and saddle is converged to 0.03 eV/Å on DFT's own forces, and each saddle's DFT curvature along its path is negative or nearly zero, unless a doubt says otherwise. Forces had an SCF tolerance of 1e-6 eV an atom, which is looser than the default. Each energy had the default, and the program's search for lower electronic states.", "rev-vdW-DF2": "Converged in the same way at its own lattice constant (+0.2%), with a cutoff of 420 eV. Its points began at r²SCAN+rVV10's, and it had no search of its own for other sites or paths.", "PBEsol": "Converged in the same way at its own lattice constant (-0.9%), with a cutoff of 420 eV. Its points began at r²SCAN+rVV10's, and it had no search of its own for other sites or paths.", "HSE06+D3(BJ)": "Single points on r²SCAN+rVV10's structures, at 420 eV, with the search for lower electronic states. D3 has its published weights, under which its coefficients can jump along a path, so the barriers are HSE06's without it. Only each route's highest saddle was repeated.", "search": "The learned potential PET-MAD-S v1.6.0 and then PET-OMat-S v1.0.0, corrected to this case's 29 r²SCAN+rVV10 points, proposed the structures. From 6 unlike places it found 2 sites and traced 1 path between sites. Exchange with the surface's atoms isn't covered. Every energy here is DFT's, but which sites a saddle joins, and the stability of each point in other directions, rest on that corrected potential.", "left_out": "The energies have no zero-point or thermal part, and no spin–orbit coupling. The cell is neutral, and the surface has no defects but those named."}, "known_errors": ["Against 87 measured barriers on flat faces, mostly of metals, r²SCAN+rVV10's median error is 26% (0.08 eV), more often too high than too low, which misses our mark of 20%. Between cases that share an adatom or a substrate and differ by over 0.1 eV, it has the right order in 169 of 186 pairs, with a mean error of 47% of the mean difference. The measurements have errors too, and those of different laboratories sometimes differ severalfold. Only 9 of them aren't on metals (Ge(001), Si(001), TiO2(110), graphene), and there the median error is 31% (0.09 eV), or 26% in PBEsol.", "Against 26 measured adsorption energies of metal atoms, nearly all on metals, r²SCAN+rVV10's median error is 26% (0.53 eV; always guessing the measured median gives 15%), and it binds too strongly in 21. That misses our mark of 10%.", "A harder search from other starts, begun on another potential, was made for 10 random cases of this sort. It changed 1 of 8 barriers by over 0.03 eV (+0.03 eV), and 1 more had a value in only one of the searches. Rearranged structures are only met by chance, and it met one over 0.1 eV below the usual search's lowest in none of those cases. In one its lowest site was 0.4 eV (15%) higher.", "In 5 random cases on sheets, a wider cell changed barriers by a mean of 0.01 eV (2% of their mean size) and at most 0.02 eV, and adsorption energies by a mean of 0.03 eV (1% of their mean size) and at most 0.08 eV. In 1 case the larger cell gave no barrier."], "meanings": "An adsorption energy is from the clean slab and the free atom, and is negative where the atom binds. A barrier for hopping is the highest saddle on the lowest route that was found from the adatom's lowest site to a copy of it, less that site's energy. A structure counts as rearranged, and not as a site, if an atom of the slab has left its place, or if the adatom lies over 2 Å below where it would touch the slab from above (by covalent radii).", "energies_eV": {"barrier for hopping, in the easiest direction": {"r²SCAN+rVV10": 0.07, "rev-vdW-DF2": 0.047, "PBEsol": 0.057, "HSE06": 0.061}, "adsorption energy": {"r²SCAN+rVV10": -0.768, "rev-vdW-DF2": -0.705, "PBEsol": -0.692, "HSE06+D3(BJ)": -0.846}}, "agreement_between_methods": ["The barrier for hopping spans 0.023 eV among these 4 methods, or 39% of their mean size.", "The adsorption energy spans 0.154 eV among these 4 methods, or 20% of their mean size.", "They agree on the sign of each energy that more than one of them gives."], "rates_per_second": {"about": "At 25, 100, 250 and 400 °C, for crossing one copy of that saddle from the site that its barrier counts from, by transition-state theory with no tunnelling or recrossing. Every method takes r²SCAN+rVV10's prefactors, which treat the adatom alone, on a held slab, as a quantum harmonic oscillator. The prefactors haven't been checked against measurements, and an error of 0.1 eV in a barrier changes a rate 49-fold at 25 °C and 5.6-fold at 400 °C.", "hopping, in the easiest direction": {"prefactor": "2.6e12, 2.6e12, 2.6e12, 2.6e12 (from vibrations of 2.7, 2.7 and 4.3 THz at the site, and 3.0 and 4.1 THz across the saddle)", "note": "The barrier is under 3 kT from 25 °C in r²SCAN+rVV10, rev-vdW-DF2, PBEsol and HSE06. The motion is then no longer by separate hops, and the rate is only a scale.", "r²SCAN+rVV10": "1.7e11, 3.0e11, 5.5e11, 7.8e11", "rev-vdW-DF2": "4.2e11, 6.1e11, 9.2e11, 1.2e12", "PBEsol": "2.9e11, 4.4e11, 7.4e11, 9.8e11", "HSE06": "2.4e11, 3.9e11, 6.7e11, 9.1e11", "fastest_over_slowest": "2.4, 2, 1.7, 1.5"}}, "routes_in_r²SCAN+rVV10": {"barrier for hopping, in the easiest direction": "Routes of this height span the whole plane. On the corrected potential one of them has 2 moves, of 1.9 and 1.9 Å, and advances by (-3.3, 0.0) Å."}, "sites_and_saddles_in_r²SCAN+rVV10": {"lowest site": {"place": "the site above W", "nearest_neighbours_A": "3 Se at 2.91, 1 W at 3.86", "height_over_the_clean_slab's_outermost_atom_A": 2.21, "most_displaced_atom_of_the_slab": "Se, by 0.02 Å", "adatom's_Bader_charge_e": 0.77, "adatom's_Hirshfeld_moment_muB": 0.17, "cell's_moment_muB": 1.0, "highest_filled_and_lowest_empty_level_at_the_sampled_k_points_from_the_vacuum_eV": {"r²SCAN+rVV10": [-2.73, -2.57], "HSE06+D3(BJ)": [-2.75, -2.36]}, "atoms_around_the_adatom_A": "Na 0.00 0.00 0.00; Se 0.00 -1.92 -2.19; Se -1.66 0.96 -2.19; Se 1.66 0.96 -2.19; W 0.00 0.00 -3.86; Se -3.31 -1.91 -2.19; Se 3.31 -1.91 -2.19; Se 0.00 3.82 -2.19"}, "saddle of the hop": {"energy_over_the_lowest_site_eV": 0.07, "place": "0.9 Å from a hexagon's centre", "nearest_neighbours_A": "1 Se at 2.88, 1 Se at 2.89", "height_over_the_clean_slab's_outermost_atom_A": 2.37, "most_displaced_atom_of_the_slab": "Se, by 0.02 Å", "adatom's_Bader_charge_e": 0.72, "adatom's_Hirshfeld_moment_muB": 0.24, "cell's_moment_muB": 1.0, "highest_filled_and_lowest_empty_level_at_the_sampled_k_points_from_the_vacuum_eV": {"r²SCAN+rVV10": [-2.8, -2.61], "HSE06+D3(BJ)": [-2.8, -2.43]}, "adatom's_rough_share_of_the_motion_along_the_path": 0.97, "atoms_around_the_adatom_A": "Na 0.00 0.00 0.00; Se -0.77 1.47 -2.36; Se 0.89 -1.41 -2.36; Se -2.41 -1.39 -2.35; Se 2.53 1.46 -2.35; W 0.88 0.50 -4.02"}, "other site 1": {"energy_over_the_lowest_site_eV": 0.023, "place": "a hexagon's centre", "nearest_neighbours_A": "3 Se at 2.96", "height_over_the_clean_slab's_outermost_atom_A": 2.28, "most_displaced_atom_of_the_slab": "Se, by 0.02 Å", "adatom's_Bader_charge_e": 0.75, "adatom's_Hirshfeld_moment_muB": 0.2, "cell's_moment_muB": 1.0, "highest_filled_and_lowest_empty_level_at_the_sampled_k_points_from_the_vacuum_eV": {"r²SCAN+rVV10": [-2.75, -2.58]}, "atoms_around_the_adatom_A": "Na 0.00 0.00 0.00; Se 1.65 -0.95 -2.26; Se 0.00 1.91 -2.26; Se -1.65 -0.95 -2.26; W 1.64 0.95 -3.94; W 0.00 -1.90 -3.94; W -1.65 0.95 -3.94"}}, "clean_surface": {"band_edges_on_a_Γ_centred_3x3_mesh_from_the_vacuum_eV": {"r²SCAN+rVV10": [-5.35, -3.64], "HSE06+D3(BJ)": [-5.48, -3.44]}, "the_same_at_the_k_points_of_the_adatom's_runs,_which_can_miss_the_edges": {"r²SCAN+rVV10": [-5.51, -3.41], "HSE06+D3(BJ)": [-5.66, -3.18]}}, "free_atom": {"moment_muB": {"r²SCAN+rVV10": 1.0, "rev-vdW-DF2": 1.0, "PBEsol": 1.0, "HSE06+D3(BJ)": 1.0}}, "run_times": ["r²SCAN+rVV10 scan of a sheet's lattice constant in the DFT code (3 atoms): 15 s on 8 vCPUs (AMD EPYC).", "r²SCAN+rVV10 relaxation of a clean slab (48 atoms): 190 s on 16 vCPUs (AMD EPYC).", "search for sites and paths on the learned potential PET-MAD-S v1.6.0 (49 atoms): 70 s on 8 vCPUs (AMD EPYC).", "r²SCAN+rVV10 single points that steer the search in the DFT code, 4 runs (49 atoms): 10 to 12 s each on one H100.", "search for sites and paths on the learned potential PET-OMat-S v1.0.0, corrected to the DFT points so far, 5 runs (49 atoms): 74 to 135 s each on 8 vCPUs (AMD EPYC).", "r²SCAN+rVV10 points that settle a minimum, and its search for lower states, in the DFT code, 2 runs (49 atoms): 54 to 87 s each on one H100.", "r²SCAN+rVV10 points that settle a saddle, and its search for lower states, in the DFT code (49 atoms): 47 s on one H100.", "r²SCAN+rVV10 single point of a clean slab, with the search for lower states, in the DFT code (48 atoms): 168 s on 16 vCPUs (AMD EPYC).", "r²SCAN+rVV10 states of a free atom in the DFT code (1 atoms): 26 s on 8 vCPUs (AMD EPYC).", "r²SCAN+rVV10 single point of a clean slab, for its band edges, in the DFT code (48 atoms): 8 s on one H200.", "r²SCAN+rVV10 single points for the adatom's vibrations in the DFT code, 2 runs (49 atoms): 21 to 22 s each on one H100.", "rev-vdW-DF2 scan of a sheet's lattice constant in the DFT code (3 atoms): 22 s on 8 vCPUs (AMD EPYC).", "rev-vdW-DF2 relaxation of a clean slab, 2 runs (48 atoms): 28 to 226 s each on 16 vCPUs (Intel Xeon).", "rev-vdW-DF2 single point of a clean slab, with the search for lower states, in the DFT code (48 atoms): 161 s on 16 vCPUs (Intel Xeon).", "rev-vdW-DF2 states of a free atom in the DFT code (1 atoms): 87 s on 8 vCPUs (Intel Xeon).", "rev-vdW-DF2 points that settle a minimum, and its search for lower states, in the DFT code, 2 runs (49 atoms): 25 to 32 s each on one H100.", "rev-vdW-DF2 points that settle a saddle, and its search for lower states, in the DFT code (49 atoms): 41 s on one H100.", "PBEsol scan of a sheet's lattice constant in the DFT code (3 atoms): 18 s on 8 vCPUs (AMD EPYC).", "PBEsol relaxation of a clean slab, 2 runs (48 atoms): 20 to 72 s each on 16 vCPUs (AMD EPYC, Intel Xeon).", "PBEsol single point of a clean slab, with the search for lower states, in the DFT code (48 atoms): 121 s on 16 vCPUs (Intel Xeon).", "PBEsol states of a free atom in the DFT code (1 atoms): 9 s on 8 vCPUs (AMD EPYC).", "PBEsol points that settle a minimum, and its search for lower states, in the DFT code, 2 runs (49 atoms): 21 to 24 s each on one H100.", "PBEsol points that settle a saddle, and its search for lower states, in the DFT code (49 atoms): 54 s on one H100.", "HSE06+D3(BJ) single point of a clean slab, with the search for lower states, in the DFT code (48 atoms): 1,375 s on 32 vCPUs (AMD EPYC 9755).", "HSE06+D3(BJ) states of a free atom in the DFT code (1 atoms): 36 s on 8 vCPUs (AMD EPYC).", "HSE06+D3(BJ) single point of a clean slab, for its band edges, in the DFT code (48 atoms): 103 s on 32 vCPUs (AMD EPYC 9755).", "HSE06+D3(BJ) single points, with the search for lower states, in the DFT code (49 atoms): 68 s on one H100."]}